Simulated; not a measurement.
{"formula": "SrEuCl4", "space_group": "P4/mmm", "property": "Mössbauer parameters", "of": {"nucleus": "151Eu"}, "method": {"name": "r²SCAN+rVV10", "program": "dft", "known_error": "In our tests its isomer shifts missed 26 measured ones by 1.3 mm/s on average, of a range of 14."}, "notes": ["The parameters are for atoms at rest. Velocities are for the γ ray of 21.54 keV. The coupling is eQVzz, for the ground level's tabulated quadrupole moment Q of +903 mb (Stone, IAEA, INDC(NDS)-0833, 2021).", "The isomer shift is against EuF₃, from the density at the nucleus by a straight line that is fitted to the measured shifts of 26 sites. It spreads the shifts of Eu(II) about half as widely again as they are measured. For Eu(III) it has held only in oxides and a fluoride. Beside Cl and Br, r²SCAN left that ion partly divalent, and its shift 4 mm/s too low. We haven't compared this nucleus's calculated couplings with measured ones.", "Spin–orbit coupling is left out, which can move the gradients at and beside Eu. In our tests it moved some heavy elements' by next to nothing, and Bi's in Bi₂Se₃ by over half.", "The gradients are those of the magnetic state, whose order, uneven filling of the orbitals or slight distortion can give a site a gradient or an asymmetry that the structure's symmetry forbids.", "The line was fitted to shifts from −13.6 to +0.8 mm/s, so one outside that range may be further off.", "The remaining notes are on the crystal's structure and ground state.", "r²SCAN can make the volume of a compound of divalent Eu 5% too small.", "r²SCAN puts europium's filled 4f states too high, so the real gap may be much wider than r²SCAN's.", "r²SCAN+rVV10 can choose the wrong magnetic order, or give one to a crystal that really has none."], "caution": "The crystal's structure or ground state is in some doubt; see the notes after the results.", "structure": {"cell": {"a": 4.895, "c": 6.926}, "sites": [["Sr", "1a", 0, 0, 0], ["Eu", "1d", 0.5, 0.5, 0.5], ["Cl", "4i", 0, 0.5, 0.2514]], "relaxed_in": "r²SCAN+rVV10", "starting_structure": "a calculated one from the Open Quantum Materials Database"}, "values": {"sites": {"Eu": {"isomer_shift_mm_per_s": -14.8, "quadrupole_coupling_mm_per_s": 0.24, "Vzz_1e21_V_per_m2": 0.187, "asymmetry": 0, "Vzz_axis": "along c"}}}, "ground_state": {"method": "r²SCAN+rVV10", "program": "dft", "energy_above_hull_meV_per_atom": 17, "magnetic_order": "ferromagnetic", "kind_of_order_is_decided_in_this_method": false}, "notes_on_the_results": {"notes": ["No hyperfine field is given, since in our tests at Eu and Gd its contact part was 3 to 8 times the whole measured field.", "The remaining notes are on the crystal's structure and ground state.", "The magnetic order is undecided, since the lowest states are too close to rank with confidence.", "The gap depends on the order: in r²SCAN+rVV10 and on the same k-points, another state, with opposed spins and no net moment, has a gap that is 0.12 eV wider."]}, "run_times": {"this_property": ["r²SCAN+rVV10 single point with electric field gradients (6 atoms, 256 k-points, spin-polarised): 38 s on 4 vCPUs (Intel Xeon)."]}}